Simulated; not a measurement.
{"material": "P6/mmm BaAg₅(10-10) on Fd-3m TiW(100) [bcc (100)]", "family": "joints between two conductors", "design": {"substrate": "TiW", "film": "BaAg5", "fit": 1}, "method": "One abrupt interface between two stoichiometric slabs in vacuum, at 0 K, with the film strained to the substrate. Indices are on the axes of each space group's standard setting. Each crystal was relaxed beforehand in r²SCAN+rVV10 in VASP. The learned potential PET-MAD ranked its faces and endings, and with D3 chose the arrangement, and but for magnetic metals and some other magnets set the film's thinning and inner displacements and each slab's far face, which DFT holds as they are. r²SCAN+rVV10 in our DFT code (PAW, 480 eV, dipole correction) relaxed up to 6 Å on each side of the interface, and the same atoms of each slab alone, for up to three pairs of endings. The values are those of the pair with the highest work of separation less the cost of its two cuts, which is the potential's less what the bare slabs gain in DFT.", "check_against_measurements": {"summary": "The works were compared with published values for 30 pairs. The 6 pairs of solid elements, whose values rest on estimated surface energies, were 0.27 J/m² off (root mean square), but the 24 of a metal on a carbide, nitride or boride, mostly measured as liquid drops and then raised by 28% (the median by which the solid metals' calculated surface energies exceed their liquids' measured surface tensions), were 1.3 J/m² too high on average, and their differences hardly beat predicting none (1.15 against 1.26 J/m²). The work functions of 41 faces, nearly all of elements, were 0.31 eV off, and 0.11 eV too low on average. Works between other compounds, and the distance, are unchecked. About a fifth of the library was added after this comparison: most of its magnets, ordered alloys and semimetals, every crystal of over 24 atoms, and those with Pr, Nd or a noble gas.", "properties": {"work of separation": {"bar": "missed, with an error in a change of 1.18 J/m², against a bar of 0.45 and 1.44 for predicting no change", "least_change_taken_as_resolved": "1.45 J/m²"}, "contact potential": {"bar": "missed, with an error in a change of 0.41 eV, against a bar of 0.30 and 0.82 for predicting no change", "least_change_taken_as_resolved": "0.45 eV"}}}, "warnings": ["TiW is a small ordered cell, which stands for a crystal whose mixed atoms are usually disordered.", "Nothing tests how far the two crystals would react in time, or whether this interface could be grown. Other faces, endings or oxygen contents can give very different values."], "substrate": {"formula": "TiW", "space_group": "Fd-3m", "lattice_lengths_A": [6.341, 6.341, 6.341], "face": "(100)", "cells_in_the_ending": 1, "outer_planes_before_relaxing": "TiW, TiW at 1.6 Å", "on_the_relaxed_bare_face": "each element's outermost atom lies at a depth of 0.0 Å for Ti and 0.2 Å for W", "bare_work_function_eV": 3.84}, "film": {"formula": "BaAg5", "space_group": "P6/mmm", "lattice_lengths_A": [5.825, 5.825, 4.541], "face": "(10-10)", "cells_in_the_ending": 1, "outer_planes_before_relaxing": "Ag, Ag₂ at 0.8 Å, Ag at 1.7 Å", "on_the_relaxed_bare_face": "each element's outermost atom lies at a depth of 0.0 Å for Ag and 3.2 Å for Ba", "note": "The lattice lengths are the unstrained crystal's, and the bare levels the strained film's.", "bare_work_function_eV": 4.16}, "fit": "3 cells of BaAg₅(10-10) on 4 of TiW(100), with [0001] along [011], in 80.4 Å² and 118 atoms; the film is strained by +2.6% and −1.2% in the plane and −0.3% along its normal", "values": {"work_of_separation_J_per_m2": 2.63, "shortest_distance_across_A": 2.63, "contact_potential_eV": 0.31}, "standard_errors": {}, "definitions": {"work_of_separation_J_per_m2": "The energy to part the interface into two relaxed slabs, with the film still strained.", "shortest_distance_across_A": "The shortest distance between an atom of the substrate and one of the film.", "contact_potential_eV": "The film's work function less the substrate's, on the bare faces that join."}, "search": ["the learned potential PET-MAD, with D3's dispersion, relaxed 32 placings of 2 pairs of endings, and has a work of separation of 2.97 J/m² for this one", "TiW ends, before relaxing and in one cell of its face, in TiW, TiW at 1.6 Å", "BaAg₅ ends, before relaxing and in one cell of its face, in Ag, Ag₂ at 0.8 Å, Ag at 1.7 Å", "TiW's indices are on its ordered cell's axes, and its (100) is the (100) face of its parent bcc"], "other_endings": ["in the same DFT with BaAg₅ ending in BaAg, Ag at 1.7 Å, Ag₂ at 2.5 Å, which ranks 0.99 J/m² behind: contact potential −1.04 eV and work of separation 1.63 J/m², with a bare work function of 2.81 eV for BaAg₅ and Ag–W nearest across (its joined cell's furthest atom, of Ti, moved 0.54 Å)"], "bonding": "shortest distance across 2.63 Å (Ag–Ti, the film's atom first); contacts within 1.17 times their covalent radii and 0.7 Å of both atoms' shortest: Ag–Ti 26.1 per nm² at 2.63–3.23 Å, Ag–W 22.4 per nm² at 2.79–3.40 Å", "structure": {"cell_A": [[4.484, 0.0, 0.0], [0.0, 17.935, 0.0], [0.0, 0.0, 40.32]], "symbols": "Ti W Ti W Ti W Ti W Ti W Ti W Ti W Ti W Ti W Ti W Ti W Ti W Ti W Ti W Ti W Ti W Ti W Ti W Ti W Ti W Ti W Ti W Ti W Ti W Ti W Ti W Ti W Ti W Ti W Ti W Ti W Ti W Ba Ag Ag Ag Ag Ag Ba Ag Ag Ag Ag Ag Ba Ag Ag Ag Ag Ag Ba Ag Ag Ag Ag Ag Ba Ag Ag Ag Ag Ag Ba Ag Ag Ag Ag Ag Ba Ag Ag Ag Ag Ag Ba Ag Ag Ag Ag Ag Ba Ag Ag Ag Ag Ag", "substrate_atoms": 64, "positions_from_the_learned_potential_A": [[2.25, 0.0, 7.18], [4.48, 2.24, 7.43], [2.24, 2.24, 8.76], [0.0, 17.93, 8.78], [4.48, 2.24, 10.35], [2.24, 17.93, 10.39], [0.0, 0.0, 11.96], [2.24, 2.24, 11.96], [2.24, 0.01, 13.54], [4.48, 2.25, 13.55], [2.24, 2.25, 15.17], [4.48, 17.93, 15.13], [4.48, 2.24, 16.75], [2.24, 17.9, 16.74], [0.0, 17.88, 18.39], [2.24, 2.22, 18.1], [2.25, 4.48, 7.18], [4.48, 6.73, 7.43], [2.24, 6.72, 8.76], [0.0, 4.48, 8.78], [4.48, 6.73, 10.35], [2.24, 4.48, 10.39], [0.0, 4.48, 11.96], [2.24, 6.73, 11.96], [2.24, 4.49, 13.55], [0.0, 6.72, 13.54], [2.24, 6.73, 15.16], [4.48, 4.5, 15.15], [4.48, 6.79, 16.74], [2.24, 4.53, 16.76], [0.0, 4.59, 18.37], [2.24, 6.82, 18.14], [2.25, 8.97, 7.18], [4.48, 11.21, 7.43], [2.24, 11.21, 8.76], [0.0, 8.97, 8.78], [4.48, 11.21, 10.35], [2.24, 8.97, 10.39], [0.0, 8.97, 11.96], [2.24, 11.21, 11.96], [2.24, 8.96, 13.51], [0.0, 11.21, 13.5], [2.24, 11.21, 15.05], [4.48, 8.96, 15.09], [4.48, 11.22, 16.54], [2.24, 9.0, 16.67], [4.48, 9.32, 18.26], [2.24, 11.24, 18.15], [2.25, 13.45, 7.18], [4.48, 15.69, 7.43], [2.24, 15.69, 8.76], [0.0, 13.45, 8.78], [4.48, 15.69, 10.35], [2.24, 13.45, 10.39], [0.0, 13.45, 11.96], [2.24, 15.69, 11.96], [2.24, 13.46, 13.51], [4.48, 15.71, 13.53], [2.24, 15.7, 15.14], [4.48, 13.46, 15.08], [4.48, 15.65, 16.73], [2.24, 13.44, 16.66], [4.48, 13.13, 18.26], [2.24, 15.62, 18.12], [0.0, 8.26, 33.14], [2.24, 11.25, 33.02], [4.48, 11.26, 31.37], [2.24, 9.74, 30.59], [2.24, 6.8, 30.6], [4.48, 8.27, 29.77], [0.0, 11.25, 28.09], [2.24, 8.26, 28.09], [0.0, 8.26, 26.41], [2.24, 6.77, 25.57], [2.24, 9.76, 25.57], [0.0, 5.27, 24.73], [4.48, 8.43, 22.97], [2.24, 11.27, 22.49], [4.47, 11.25, 20.45], [2.24, 9.26, 20.13], [2.24, 6.7, 21.09], [4.48, 7.15, 19.74], [0.0, 2.28, 33.14], [2.24, 5.27, 33.02], [4.48, 5.28, 31.37], [2.24, 3.76, 30.59], [2.24, 0.82, 30.6], [4.48, 2.29, 29.77], [0.0, 5.28, 28.09], [2.24, 2.28, 28.09], [0.0, 2.29, 26.41], [2.24, 0.79, 25.57], [2.24, 3.78, 25.57], [0.0, 17.23, 24.73], [4.48, 2.29, 23.12], [2.24, 5.08, 23.18], [0.0, 5.04, 21.52], [2.24, 4.02, 20.25], [2.24, 0.72, 20.47], [4.48, 2.29, 19.89], [0.0, 14.24, 33.14], [2.24, 17.23, 33.02], [4.48, 17.24, 31.37], [2.24, 15.71, 30.59], [2.24, 12.77, 30.6], [4.48, 14.24, 29.77], [0.0, 17.23, 28.09], [2.24, 14.24, 28.09], [0.0, 14.24, 26.41], [2.24, 12.75, 25.57], [2.24, 15.74, 25.57], [0.0, 11.25, 24.73], [4.48, 14.09, 22.96], [2.24, 17.4, 23.19], [0.0, 17.45, 21.52], [2.24, 15.87, 21.02], [2.23, 13.24, 20.15], [0.0, 15.31, 19.72]], "relaxed_positions_A": [[2.25, 0.0, 7.18], [4.48, 2.24, 7.43], [2.24, 2.24, 8.76], [0.0, 17.93, 8.78], [4.48, 2.24, 10.35], [2.24, 17.93, 10.39], [0.0, 0.0, 11.96], [2.24, 2.24, 11.96], [2.24, -0.0, 13.54], [4.48, 2.25, 13.53], [2.24, 2.25, 15.18], [4.48, 17.94, 15.15], [4.48, 2.25, 16.76], [2.24, 17.92, 16.72], [-0.0, 17.89, 18.37], [2.24, 2.23, 18.09], [2.25, 4.48, 7.18], [4.48, 6.73, 7.43], [2.24, 6.72, 8.76], [0.0, 4.48, 8.78], [4.48, 6.73, 10.35], [2.24, 4.48, 10.39], [0.0, 4.48, 11.96], [2.24, 6.73, 11.96], [2.24, 4.49, 13.54], [0.0, 6.72, 13.52], [2.24, 6.73, 15.17], [4.48, 4.5, 15.16], [4.48, 6.78, 16.74], [2.24, 4.51, 16.73], [-0.0, 4.58, 18.35], [2.24, 6.77, 18.11], [2.25, 8.97, 7.18], [4.48, 11.21, 7.43], [2.24, 11.21, 8.76], [0.0, 8.97, 8.78], [4.48, 11.21, 10.35], [2.24, 8.97, 10.39], [0.0, 8.97, 11.96], [2.24, 11.21, 11.96], [2.24, 8.96, 13.51], [0.0, 11.21, 13.5], [2.24, 11.21, 15.11], [4.48, 8.97, 15.12], [4.48, 11.22, 16.6], [2.24, 8.97, 16.69], [4.48, 9.28, 18.24], [2.24, 11.23, 18.14], [2.25, 13.45, 7.18], [4.48, 15.69, 7.43], [2.24, 15.69, 8.76], [0.0, 13.45, 8.78], [4.48, 15.69, 10.35], [2.24, 13.45, 10.39], [0.0, 13.45, 11.96], [2.24, 15.69, 11.96], [2.24, 13.46, 13.51], [4.48, 15.7, 13.52], [2.24, 15.7, 15.16], [4.48, 13.47, 15.11], [4.48, 15.67, 16.74], [2.24, 13.47, 16.68], [4.48, 13.17, 18.24], [2.24, 15.67, 18.1], [0.0, 8.25, 33.23], [2.24, 11.24, 33.11], [4.48, 11.24, 31.46], [2.24, 9.72, 30.68], [2.24, 6.78, 30.69], [4.48, 8.25, 29.86], [-0.0, 11.24, 28.18], [2.24, 8.25, 28.18], [-0.0, 8.25, 26.5], [2.24, 6.76, 25.66], [2.24, 9.75, 25.66], [-0.0, 5.26, 24.82], [4.48, 8.44, 22.96], [2.24, 11.24, 22.24], [4.48, 11.23, 20.35], [2.24, 9.18, 20.07], [2.24, 6.66, 21.11], [4.48, 7.11, 19.73], [0.0, 2.27, 33.23], [2.24, 5.26, 33.11], [4.48, 5.26, 31.46], [2.24, 3.74, 30.68], [2.24, 0.8, 30.69], [4.48, 2.27, 29.86], [-0.0, 5.26, 28.18], [2.24, 2.27, 28.18], [-0.0, 2.27, 26.5], [2.24, 0.78, 25.66], [2.24, 3.77, 25.66], [-0.0, 17.22, 24.82], [4.48, 2.27, 23.15], [2.24, 5.1, 23.26], [-0.0, 5.01, 21.55], [2.24, 4.01, 20.27], [2.24, 0.6, 20.37], [4.48, 2.28, 19.9], [0.0, 14.23, 33.23], [2.24, 17.22, 33.11], [4.48, 17.22, 31.46], [2.24, 15.7, 30.68], [2.24, 12.76, 30.69], [4.48, 14.23, 29.86], [-0.0, 17.22, 28.18], [2.24, 14.23, 28.18], [-0.0, 14.23, 26.5], [2.24, 12.73, 25.66], [2.24, 15.73, 25.66], [-0.0, 11.24, 24.82], [4.48, 14.05, 22.96], [2.24, 17.38, 23.27], [-0.0, 17.45, 21.56], [2.24, 15.84, 21.09], [2.24, 13.29, 20.07], [-0.0, 15.34, 19.73]], "largest_force_eV_per_A": 0.042}, "run_times": ["structure search with the learned potential PET-MAD and D3 (118 atoms): 203 s on 16 vCPUs (AMD EPYC).", "r²SCAN+rVV10 relaxation of a slab in our DFT code, 5 runs (54 to 118 atoms): 97 to 557 s each on 16 vCPUs (AMD EPYC).", "r²SCAN+rVV10 single point of a slab in our DFT code, 5 runs (54 to 118 atoms): 96 to 374 s each on 16 vCPUs (AMD EPYC)."]}